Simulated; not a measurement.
{"formula": "SnTa2O6", "space_group": "C2/m", "property": "refractive index and optical absorption", "method": {"name": "r²SCAN by independent particles, moved to HSE06's gap, without excitons, local fields, phonons or spin–orbit coupling", "program": "dft", "known_error": "In our tests on 54 crystals with direct gaps over 1.2 eV, it missed the refractive index measured below the gap by 3% on average, while Abbe numbers were about a quarter too high, and absorption near the edge was often only half the measured."}, "notes": ["The onsets share the error of HSE06's gap. In our tests on 25 oxides of early transition metals to which it gave 2 to 4 eV, HSE06 missed the measured gap, mostly an edge of absorption, by 0.4 eV on average, and was usually too wide.", "Coordinates of k are in the reciprocal axes of the conventional cell.", "The remaining notes are on the crystal's structure and ground state.", "The gap in r²SCAN is typically 20 to 30% too narrow, by our tests."], "caution": "Some of these results are doubtful; see the notes after them.", "values": {"refractive_index_at_long_wavelengths": 2.17, "electronic_permittivity": 4.73, "refractive_index_at_589_nm": 2.26, "refractive_index_at_589_nm_by_polarisation": {"along b": 2.16, "at 21° from c": 2.21, "at 46° from a": 2.4}, "birefringence_at_long_wavelengths": 0.206, "birefringence_at_589_nm": 0.242, "abbe_number": 18, "onset_of_direct_absorption_at_1_per_μm_eV": 3.77, "onset_above_band_gap_eV": 0.52, "onset_of_direct_absorption_at_10_per_μm_eV": 3.86, "direct_absorption_at_589_nm_per_μm": 0, "efficiency_of_an_ideal_solar_cell_0.5_μm_thick_by_direct_absorption_percent": 0.3}, "measured": ["Measured on Sn(TaO3)2 (C2/c): refractive index 2.418 (at 589 nm, middle principal value).", "Measured on Sn(TaO3)2 (C2/c): refractive index 2.388 (at 589 nm, least principal value).", "Measured on Sn(TaO3)2 (C2/c): refractive index 2.499 (at 589 nm, greatest principal value)."], "structure": {"cell": {"a": 9.992, "b": 3.847, "c": 7.475, "beta": 114.89}, "sites": [["Sn", "2a", 0, 0, 0], ["Ta", "4i", 0.1765, 0, 0.6187], ["O", "4i", 0.0126, 0, 0.6768], ["O", "4i", 0.3002, 0, 0.4361], ["O", "4i", 0.3273, 0, 0.8654]], "relaxed_in": "r²SCAN", "starting_structure": "a calculated one from the Open Quantum Materials Database"}, "ground_state": {"method": "r²SCAN", "program": "dft", "energy_above_hull_meV_per_atom": 108, "magnetic_order": "none"}, "notes_on_the_results": {"notes": ["Every transition is moved up by 0.80 eV, which makes the least direct gap 3.77 eV, as in HSE06. The band gap in HSE06 is 3.25 eV, and without phonons nothing is absorbed between the two.", "The transition across r²SCAN's least direct gap, at a point near k = (0, 0.39, 0.5), is weak: its Kane energy 2|p|²/m is 0.55 eV, as a mean over polarisations. The first transition at that point whose mean Kane energy is 1 eV or more lies 2.20 eV higher. But absorption is strong just above that gap, so the transition across the least direct gap doesn't describe the edge.", "The polarisations' onsets lie close together: their spread, from where one reaches 1 per μm to where all do, is 0.04 eV.", "Up to 11 eV, the mean ε₂, smoothed, has peaks of 3.8 at 5.0 eV, 8.1 at 6.7 eV and 7.2 at 7.6 eV.", "Spin–orbit coupling, which is left out, narrows the least direct gap by 0.06 eV, and may move the onsets by as much.", "The remaining notes are on the crystal's structure and ground state.", "The crystal lies 108 meV per atom above another structure of this formula, one from the Materials Project in space group C2/c."]}, "run_times": {"this_property": ["HSE06 single point with band energies (9 atoms, 81 k-points, bands at 8 k-points): 20 s on 16 vCPUs (AMD EPYC).", "r²SCAN single point with independent-particle optics, 2 runs (9 atoms, 120 k-points): 11 s (1 k-point for the optics, 25 empty bands) and 4.4 min (39 empty bands) on 4 vCPUs (AMD EPYC).", "Together these used 24 vCPU-minutes."]}}